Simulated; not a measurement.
{"formula": "ZnInGaO4", "space_group": "R3m", "property": "point defect", "of": {"defect": "Y on Zn's site"}, "method": {"name": "r²SCAN supercell at one k-point, searched from several starting structures in PBEsol, corrected for its size, and set against HSE06's band edges, with the energies of the states that are stable or nearly so from a larger supercell of 175 atoms", "program": "VASP 6.6.1, with our DFT code for the band edges and the permittivity, and pydefect 0.10.1 for the correction", "known_error": "Twenty donors' levels were 0.15 eV from measured ones on average, but the seven deeper than 0.1 eV were 0.4 off and the worst 1.4; formation energies were 0.5 eV off for Schottky and Frenkel pairs, nearly all in halides, and a like calculation of neutral oxygen vacancies was 0.8 eV off; those tests had no larger supercell."}, "notes": ["Charges from +1 to −1 were calculated, in a supercell of 63 atoms whose images lie 9.9 Å apart. There, at one mean-value k-point, away from Γ, VASP relaxed eleven defect structures with PBEsol, and then, with r²SCAN, the best at each charge that the defect held. A relaxation stops, often at its first step in the second functional, once it is predicted to gain under 4 meV more in the first or 8 meV in the second, and that gain is counted. One that runs out of steps may have up to 50 meV left. The size correction (after Kumagai and Oba) uses a static permittivity of 9.4 to 13.0 by axis.", "The remaining notes are on the crystal's structure and ground state.", "The gap of an oxide of Zn, Cd, In or tetravalent Sn in r²SCAN is often half the real one."], "caution": "Some of these results are doubtful; see the notes after them.", "structure": {"cell": {"a": 3.311, "c": 25.764}, "sites": [["Zn", "3a", 0, 0, 0], ["In", "3a", 0, 0, 0.2157], ["Ga", "3a", 0, 0, 0.4316], ["O", "3a", 0, 0, 0.0977], ["O", "3a", 0, 0, 0.3553], ["O", "3a", 0, 0, 0.5074], ["O", "3a", 0, 0, 0.9235]], "relaxed_in": "r²SCAN", "starting_structure": "a calculated one from the Materials Project"}, "values": {"host_band_gap_eV": 3.01, "stable_charges": [1, 0], "further_charges_may_be_stable": true, "transition_levels": [{"charges": "+1/0", "above_valence_band_eV": 2.98, "below_conduction_band_eV": 0.03, "kind": "shallow donor"}], "formation_energy_with_fermi_level_at_valence_band_top_eV": {"+1": -2.02, "0": 0.96}, "formation_energy_with_fermi_level_in_mid_gap_eV": -0.52, "growth_for_these_energies": {"favours_the_defect": "most", "chemical_potentials_from_elements_at_0_K_eV": {"Y": -5.2, "Zn": -0.21}, "in_equilibrium_with": ["the phases into which the crystal would decompose, in its place", "solid In₂O₃ from the Materials Project", "solid ZnO from the Materials Project", "solid ZnGa₂O₄ from the Materials Project", "solid InO from Alexandria", "solid Y₃In₂Ga₃O₁₂ from the Materials Project"]}}, "ground_state": {"method": "r²SCAN", "program": "our DFT code", "energy_above_hull_meV_per_atom": 22, "magnetic_order": "none"}, "notes_on_the_results": {"notes": ["Aligned by the mean electrostatic potential, HSE06's valence-band top lies 0.96 eV below r²SCAN's, and its conduction-band bottom 0.29 eV above r²SCAN's, whose gap is 1.76 eV with the supercell's settings. Unless it is said below, a deep level stays put while those edges move, so its depth changes by that edge's shift.", "With r²SCAN, VASP also relaxed the states that are stable or nearly so in a larger supercell, of 175 atoms whose images lie 12.8 Å apart, and corrected them likewise. That changed their energies by −0.07 eV at +1. The results include those changes, while the structures and any other state's energy are the first cell's. Counting from the valence-band top, the first cell alone gave (+1/0) shallow, about 0.029 eV from the conduction-band bottom by a hydrogen-like model.", "The level (+1/0) is shallow: no deeper state of its electron was found by a search that began in PBEsol, and a hydrogen-like model with a calculated band mass of 0.23 free-electron masses binds it by roughly 0.029 eV.", "At a charge of +1, it has 5 O at 2.11 to 2.40 Å, where Zn had 5 O at 1.97 to 2.52 Å.", "These energies put the crystal 22 meV per atom above its competing phases of other formulas, which is within the functional's error, so it is taken as level with them, which narrows the chemical potentials' range or fixes them.", "At a charge of −1 the extra electrons spread widely from each of the search's usual starting structures that settled in PBEsol, whose conduction band lies too low. So four distorted starting structures were relaxed again at a k-point where that band lies 1.12 eV higher. None gave a settled structure with those electrons localised in the gap. A DX centre isn't ruled out.", "O₂ is taken as no richer than at 1000 K and 1 bar, and all else is at 0 K. With the Fermi level less than 2.02 eV above the valence-band top its energy is below zero, so it would form until it had pushed the Fermi level back.", "Only the nearest neighbours are listed, so longer bonds may be left out. HSE06 often makes so wide a gap too narrow, by a few tenths of an eV or, in the widest, by over 2 eV, so levels may lie further from one edge or both than is given, and one just inside the true gap may be missed. The edges' error also passes into the formation energies of charged states, and of those with a shallow or localised carrier.", "The functionals r²SCAN, HSE06 and DD-RSH-CAM agree that this defect can turn positive (a donor level), and that it is stable at a charge of +1 and 0. A level counts here however deep it is, and needn't dope the crystal. Further charges may be stable in each. The one level that can be compared is (+1/0): r²SCAN, HSE06 and DD-RSH-CAM make it shallow by the same hydrogen-like model, and differ by under 1% of the gap. These results aren't independent: each hybrid starts from r²SCAN's structures and spins and tries no other charge, and r²SCAN takes HSE06's band edges.", "Across a series of dopants on Zn's site in this crystal, r²SCAN, HSE06 and DD-RSH-CAM mostly agree on the trend of the levels that all three give as values. Among 15 dopants, 74 pairs of those levels have the same charges and lie at least 5% of the gap apart in some functional, and all three put 62 of these pairs in the same order. That leaves out any level that one of them doesn't settle, on which they may agree less. On whether a dopant can turn positive, negative, both or neither anywhere in the gap, they agree for 13 of the 15 whose stable charges all three give."]}, "run_times": {"this_property": ["Our DFT code, r²SCAN single point (7 atoms, 121 k-points): 4 s on 4 vCPUs (AMD EPYC).", "Our DFT code, HSE06 single point with band energies (7 atoms, 121 k-points, bands at 3 k-points): 31 s on 16 vCPUs (AMD EPYC).", "Our DFT code, r²SCAN single point with band energies (7 atoms, 432 k-points, bands at 4 k-points): 5 s on 4 vCPUs (AMD EPYC).", "Our DFT code, r²SCAN DFPT Γ-point phonons, permittivity and Born charges with their ground state (7 atoms, 256 k-points, further k-points of its own for the field's response): 15 s on 16 vCPUs (AMD EPYC).", "pydefect, finite-size charge corrections, 11 runs: 2 to 4 s each on 4 vCPUs (AMD EPYC), summing to 25 s.", "Its runs, timed or not, include those on the perfect crystal, and any on an element, but not those behind its hull of competing phases."]}}